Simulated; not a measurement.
{"formula": "Tb7FeI12", "space_group": "R-3", "property": "band gap and magnetic moments under pressure", "method": {"name": "r²SCAN+rVV10, from cells of slightly less and more volume with the shape and atoms relaxed, at 0 K", "program": "our DFT code", "known_error": "In our tests of r²SCAN on nine mostly stiff crystals without moments, the gap's dE/d ln V was on average 1.0 eV from the measured one and its dE/dP 7 meV per GPa, though a soft crystal's error per GPa can be many times that, and those tests say nothing of a magnet's slopes; none of those tests used our PAW files with 4f in the core."}, "notes": ["With 4f held in the core, the band edges are those of the other electrons, and the real crystal may have a 4f level between them.", "Spin–orbit coupling is left out. With I it can narrow the gap or close it, and change its slope.", "The remaining notes are on the crystal's structure and ground state.", "Tb is calculated as trivalent, with its 4f electrons held in the core, so their moment and levels are left out. Its PAW file is pslibrary's, regenerated with an added f projector that was set by agreement with VASP.", "Without a U, the gap in r²SCAN+rVV10 of a compound with moments on an open d shell can be several times too narrow.", "r²SCAN+rVV10 can choose the wrong magnetic order, or give one to a crystal that really has none."], "caution": "Some of these results are doubtful; see the notes after them.", "values": {"gap_slope_with_pressure_meV_per_GPa": -107, "gap_slope_with_log_volume_eV": 2.33, "least_direct_gap_slope_with_log_volume_eV": null, "log_moment_slope_with_log_volume": 0.7, "hydrostatic_bulk_modulus_GPa": 21.8}, "structure": {"cell": {"a": 15.364, "c": 10.686}, "sites": [["Tb", "3a", 0, 0, 0], ["Tb", "18f", 0.0435, 0.1569, 0.3632], ["Fe", "3b", 0, 0, 0.5], ["I", "18f", 0.0168, 0.5872, 0.1616], ["I", "18f", 0.0509, 0.1815, 0.838]], "relaxed_in": "r²SCAN+rVV10", "starting_structure": "a calculated one from the Materials Project"}, "ground_state": {"method": "r²SCAN+rVV10", "program": "our DFT code", "energy_above_hull_meV_per_atom": 0, "band_gap_eV": 0.14, "magnetic_order_without_4f_moments": "ferrimagnetic", "kind_of_order_is_decided_in_this_method": false}, "notes_on_the_results": {"notes": ["With 1% less and more volume (steps of 0.01 in ln V), and the shape and atoms relaxed, in the same magnetic order, the pressure changes by +0.22 and −0.21 GPa, which is a bulk modulus of 21.8 GPa. Each 1% of volume changes a by 0.32% and c by 0.37%.", "The r²SCAN+rVV10 gap changes by −23 meV when squeezed and by +23 meV when stretched, so dE/d ln V is 2.33 eV and dE/dP is −106.7 meV per GPa.", "The least direct gap changes by −12 meV when squeezed and by +7 meV when stretched. Those make no single slope. The squeezed side alone gives a dE/d ln V of 1.17 eV and the stretched side 0.73, and neither counts as a result.", "The integral of the spin density's size, which is 0.12 μB per atom, changes by −0.69% when squeezed and by +0.71% when stretched, so d ln m/d ln V is 0.70. The net moment changes by +0.002 and −0.001 μB per formula unit.", "The remaining notes are on the crystal's structure and ground state.", "The magnetic order is undecided, since the lowest states are too close to rank with confidence.", "The gap depends on the order: in r²SCAN+rVV10 and on the same k-points, another state, with opposed spins and no net moment, has a gap that is 0.07 eV wider.", "A distortion to a lower symmetry strains the crystal by up to 0.5% and shifts atoms by up to 0.07 Å, which is averaged out in the structure that is given."]}, "run_times": {"this_property": ["Our DFT code, r²SCAN+rVV10 relaxation in a fixed cell, 11 runs (40 atoms, 32 k-points, spin-polarised): from 2.6 min (1 step) to 11 min (6 steps) on 16 vCPUs (AMD EPYC), summing to 82 min.", "Our DFT code, r²SCAN+rVV10 single point, 3 runs (20 atoms, 4×4×4 k-mesh, spin-polarised): 87 s to 1.7 min each on 16 vCPUs (AMD EPYC), summing to 4.8 min.", "Our DFT code, r²SCAN+rVV10 single point with band energies, 3 runs (20 atoms, 4×4×4 k-mesh, bands at 127 k-points, spin-polarised): 2.3 to 3.1 min each on 16 vCPUs (AMD EPYC), summing to 8.5 min.", "Together these used 25 vCPU-hours."]}}